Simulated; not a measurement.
{"formula": "Lu3TaO7", "space_group": "Cmcm", "property": "spin–orbit splittings at the band edges", "method": {"name": "r²SCAN with spin–orbit coupling", "program": "dft", "known_error": "In our tests on 11 semiconductors with no atom heavier than tellurium, r²SCAN's split-off energies were typically 5% under the measured ones (in Carrier and Wei, arXiv:cond-mat/0403409), while its gaps are usually too narrow, and its spin splittings have had only one test against measurement (Sakano et al., arXiv:1205.3005)."}, "notes": ["The bands, and so the gap, were made self-consistent with spin–orbit coupling, with no atom moved.", "The crystal has an inversion, which with time reversal keeps every level twofold, so no band's spins are split.", "r²SCAN puts lutetium's filled 4f level too high, so it may form the valence top here or mix into it, where a real crystal's doesn't.", "Coordinates of k are in the reciprocal axes of the conventional cell.", "The remaining notes are on the crystal's structure and ground state.", "In a wide-gap oxide of Ti, V, Nb, Ta, Mo or W, the gap in r²SCAN is typically 0 to 15% below the measured edge of absorption, by our tests."], "values": {"r²SCAN_gap_without_the_coupling_eV": 3.8, "r²SCAN_gap_with_the_coupling_eV": 3.71, "valence_top_at": "zone-boundary point k = (1, 0, 0)", "conduction_bottom_at": "zone-boundary point k = (0.5, 0.5, 0)", "valence_spin_splitting_meV": 0, "valence_spin_splitting_coefficient_α_eV_Å": 0, "conduction_spin_splitting_meV": 0, "conduction_spin_splitting_coefficient_α_eV_Å": 0}, "structure": {"cell": {"a": 10.368, "b": 7.22, "c": 7.358}, "sites": [["Lu", "4a", 0, 0, 0], ["Lu", "8g", 0.2305, 0.2848, 0.25], ["Ta", "4b", 0, 0.5, 0], ["O", "4c", 0, 0.414, 0.25], ["O", "8g", 0.1332, 0.0208, 0.25], ["O", "16h", 0.1306, 0.3053, 0.5372]], "relaxed_in": "r²SCAN", "starting_structure": "a calculated one from the Materials Project"}, "ground_state": {"method": "r²SCAN", "program": "dft", "energy_above_hull_meV_per_atom": 47, "magnetic_order": "none"}, "notes_on_the_results": {"notes": ["Without the coupling, neither edge is a threefold level that lies clear of the other bands, so no split-off energy is given.", "The remaining notes are on the crystal's structure and ground state.", "Another structure of this formula, one built by analogy with a form of Er₃TaO₇, in space group P-1, lies 38 meV per atom below the crystal."]}, "run_times": {"this_property": ["r²SCAN+SOC single point with band energies (22 atoms, 45 k-points, with a search for the band edges over many further k-points): 30 s on 16 vCPUs (AMD EPYC)."]}}